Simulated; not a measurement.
{"formula": "Y2TiIr4P3", "space_group": "P-4m2", "property": "orbital make-up of the electronic states", "method": {"name": "r²SCAN, with Löwdin's projections of the states", "program": "our DFT code", "known_error": "In our tests on 61 crystals, our DFT code and VASP agreed within 0.05 eV on a centre and 1 point on a share nine times in ten, but another choice of orbitals often changes a share by 10 to 60% of itself, and typically moves a centre by 0.1 eV, or by 0.3 for an early metal's d and 0.7 for a metal's p."}, "notes": ["Our DFT code projects the states on free atoms' orbitals, made orthogonal by Löwdin's method, and our own script averages over energy, so counts and shares are approximate.", "A shell's centre is the mean energy of the middle 80% of its filled states, over all its element's atoms, and its marks are the means around their 10% and 90% points. Its count includes its share of the bonds, so a formally empty shell has one too.", "Energies are from the Fermi level, and states are counted down to −12 eV, or −17 for Y 4d, Ti 3d and P 3p. A shell may have gaps between its marks, so its centre is a mean and needn't be a level. Weight in a distant band can pull a mark far out, and the centre too.", "Densities of states are of both spins, and are converged to about 5%, except beside narrow peaks and in dips. Those at the Fermi level are averaged over about 0.1 eV, so beside a steep edge they take in its tail.", "The rest of the states lies in shells that aren't named, such as most elements' outer s, or in no orbital, as between the atoms. Most metals' empty p shells aren't projected on, so their neighbours' counts and shares take in part of that weight.", "The d shell of Y is wide enough to take in part of the neighbours' states, so its weight in the filled states and at the Fermi level can be too high.", "These states are calculated without spin–orbit coupling, which would split Ir 5d."], "values": {"filled_shells": {"Y 4d": {"electrons_per_atom": 2.2, "centre_eV": -3.16, "lower_mark_eV": -8.8, "upper_mark_eV": -0.5}, "Ti 3d": {"electrons_per_atom": 2.9, "centre_eV": -2.54, "lower_mark_eV": -5.6, "upper_mark_eV": -0.2}, "Ir 5d": {"electrons_per_atom": 7.9, "centre_eV": -3.65, "lower_mark_eV": -6.3, "upper_mark_eV": -1.6}, "P 3p": {"electrons_per_atom": 3.6, "centre_eV": -5.42, "lower_mark_eV": -7.5, "upper_mark_eV": -1.4}}, "states_at_the_fermi_level_per_eV_per_atom": 0.59, "mean_states_per_eV_per_atom_in_ranges_from_the_fermi_level": {"−1.5 to 0 eV": 0.53, "−0.3 to 0 eV": 0.52, "0 to 0.3 eV": 0.61, "0 to 1.5 eV": 0.43}, "shares_at_the_fermi_level_percent": {"Ti 3d": 25, "Y 4d": 24, "Ir 5d": 23, "P 3p": 13, "the rest": 15}, "states_at_the_fermi_level_per_eV_per_atom_of_its_element": {"Y 4d": 0.71, "Ti 3d": 1.44, "Ir 5d": 0.34, "P 3p": 0.26}}, "structure": {"cell": {"a": 3.982, "c": 10.379}, "sites": [["Y", "2g", 0, 0.5, 0.2651], ["Ti", "1a", 0, 0, 0], ["Ir", "1c", 0.5, 0.5, 0.5], ["Ir", "1d", 0, 0, 0.5], ["Ir", "2g", 0, 0.5, 0.8573], ["P", "1b", 0.5, 0.5, 0], ["P", "2g", 0, 0.5, 0.6352]], "relaxed_in": "r²SCAN", "starting_structure": "a calculated one from the Alexandria database"}, "ground_state": {"method": "r²SCAN", "program": "our DFT code", "energy_above_hull_meV_per_atom": 95, "magnetic_order": "none"}, "notes_on_the_results": {"notes": ["Within 1.5 eV of the Fermi level the density of states, per eV and atom and averaged over about 0.1 eV, is highest (0.77) at −1.05 eV. Within 1.5 eV of the Fermi level it is lowest (0.037) at +0.80 eV."]}, "run_times": {"this_property": ["Our DFT code, r²SCAN single point with density of states (10 atoms, 324 k-points, 2,023-point k-mesh for the density of states): 17 s on 16 vCPUs (AMD EPYC)."]}}